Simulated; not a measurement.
{"formula": "CrB", "space_group": "Cmcm", "property": "magnetic moments under pressure", "method": {"name": "r²SCAN, from cells of slightly less and more volume with the shape and atoms relaxed, at 0 K", "program": "dft", "known_error": "In our tests of r²SCAN on three strongly magnetic metals, the net moment's fall with pressure was within 12% of the measured one in two of them, but three times too small in YFe₂, and in 29 crystals whose d ln m/d ln V was 1 or more, another meta-GGA found no magnetic order in half, and typically differed by a factor of two in the rest."}, "notes": ["The remaining notes are on the crystal's structure and ground state.", "A real form can lie above another if it is made at high pressure or temperature. DFT can also misrank two forms, as r²SCAN puts rutile above anatase, and hcp Co above bcc.", "r²SCAN puts the magnetic metals Cr, Fe and Co too low in energy beside many of their compounds, so one that has been made can seem unstable, most of all where that element is among its competing phases."], "caution": "The crystal's structure or ground state is in some doubt; see the notes after the results.", "values": {"log_moment_slope_with_log_volume": 7.44, "hydrostatic_bulk_modulus_GPa": 282}, "structure": {"cell": {"a": 2.905, "b": 7.815, "c": 2.912}, "sites": [["Cr", "4c", 0, 0.1453, 0.25], ["B", "4c", 0, 0.4351, 0.25]], "relaxed_in": "r²SCAN", "starting_structure": "a measured one from the Crystallography Open Database"}, "measured": ["The measured bulk modulus is 269 GPa, by hydrostatic compression (Han et al., Applied Physics Letters, 2015).", "Crystals usually soften as they warm, so a modulus that is measured at room temperature tends to lie below the true one at 0 K."], "ground_state": {"method": "r²SCAN", "program": "dft", "energy_above_hull_meV_per_atom": 7, "magnetic_order": "antiferromagnetic"}, "notes_on_the_results": {"notes": ["With 2% less and more volume (steps of 0.02 in ln V), and the shape and atoms relaxed, in the same magnetic order, the pressure changes by +5.90 and −5.40 GPa, which is a bulk modulus of 282 GPa. Each 1% of volume changes a by 0.35%, b by 0.32% and c by 0.33%.", "The integral of the spin density's size, which is 0.36 μB per atom, changes by −15.53% when squeezed and by +14.24% when stretched, so d ln m/d ln V is 7.44.", "The remaining notes are on the crystal's structure and ground state.", "The crystal lies 7 meV per atom above another structure of this formula, one from the Materials Project in space group I4_1/amd.", "DFT often gives a metal weak moments that the real one lacks, so this one's may not be real."]}, "run_times": {"this_property": ["r²SCAN relaxation in a fixed cell, 7 runs (8 atoms, 1,470 k-points, spin-polarised): from 41 s (2 steps) to 1.9 min (4 steps) on 16 vCPUs, summing to 9.5 min."]}}